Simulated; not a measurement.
{"formula": "AgBi2GeTe4", "space_group": "P2/m", "property": "orbital make-up of the electronic states", "method": {"name": "r²SCAN+rVV10, with Löwdin's projections of the states", "program": "our DFT code", "known_error": "In our tests on 61 crystals, our DFT code and VASP agreed within 0.05 eV on a centre and 1 point on a share nine times in ten, but another choice of orbitals often changes a share by 10 to 60% of itself, and typically moves a centre by 0.1 eV, or by 0.3 for an early metal's d and 0.7 for a metal's p."}, "notes": ["Our DFT code projects the states on free atoms' orbitals, made orthogonal by Löwdin's method, and our own script averages over energy, so counts and shares are approximate.", "A shell's centre is the mean energy of the middle 80% of its filled states, over all its element's atoms, and its marks are the means around their 10% and 90% points. Its count includes its share of the bonds, so a formally empty shell has one too.", "Energies are from the Fermi level, and states are counted down to −12 eV, or −17 for Bi 6s, Bi 6p, Ge 4s, Ge 4p, Te 5s and Te 5p. A shell may have gaps between its marks, so its centre is a mean and needn't be a level. Weight in a distant band can pull a mark far out, and the centre too.", "Densities of states are of both spins, and are converged to about 5%, except beside narrow peaks and in dips. Those at the Fermi level are averaged over about 0.1 eV, so beside a steep edge they take in its tail.", "The rest of the states lies in shells that aren't named, such as most elements' outer s, or in no orbital, as between the atoms. Most metals' empty p shells aren't projected on, so their neighbours' counts and shares take in part of that weight.", "These states are calculated without spin–orbit coupling, which would split Bi 6p and Te 5p."], "structure": {"cell": {"a": 7.527, "b": 4.345, "c": 7.548, "beta": 109.01}, "sites": [["Ag", "1a", 0, 0, 0], ["Bi", "1f", 0, 0.5, 0.5], ["Bi", "1g", 0.5, 0, 0.5], ["Ge", "1e", 0.5, 0.5, 0], ["Te", "2m", 0.2578, 0, 0.772], ["Te", "2n", 0.2455, 0.5, 0.2308]], "relaxed_in": "r²SCAN+rVV10", "starting_structure": "a calculated one from the Alexandria database"}, "values": {"filled_shells": {"Ag 4d": {"electrons_per_atom": 9.9, "centre_eV": -4.76, "lower_mark_eV": -5.4, "upper_mark_eV": -3.4}, "Bi 6s": {"electrons_per_atom": 2.0, "centre_eV": -11.5, "lower_mark_eV": -13.6, "upper_mark_eV": -5.9}, "Bi 6p": {"electrons_per_atom": 2.7, "centre_eV": -3.95, "lower_mark_eV": null, "upper_mark_eV": -1.1}, "Ge 4s": {"electrons_per_atom": 1.8, "centre_eV": -7.96, "lower_mark_eV": -11.8, "upper_mark_eV": -2.1}, "Ge 4p": {"electrons_per_atom": 2.3, "centre_eV": null, "lower_mark_eV": null, "upper_mark_eV": -0.7}, "Te 5s": {"electrons_per_atom": 1.8, "centre_eV": -11.85, "lower_mark_eV": -13.3, "upper_mark_eV": -7.6}, "Te 5p": {"electrons_per_atom": 4.3, "centre_eV": -3.47, "lower_mark_eV": -6.5, "upper_mark_eV": -1.5}}, "states_at_the_fermi_level_per_eV_per_atom": 0.56, "mean_states_per_eV_per_atom_in_ranges_from_the_fermi_level": {"−1.5 to 0 eV": 0.28, "−0.3 to 0 eV": 0.38, "0 to 0.3 eV": 0.56, "0 to 1.5 eV": 0.57}, "shares_at_the_fermi_level_percent": {"Bi 6p": 45, "Ge 4p": 23, "Te 5p": 14, "Te 5s": 6, "Ge 4s": 1, "the rest": 11}, "states_at_the_fermi_level_per_eV_per_atom_of_its_element": {"Ag 4d": 0.016, "Bi 6s": 0.008, "Bi 6p": 0.99, "Ge 4s": 0.023, "Ge 4p": 1.04, "Te 5s": 0.061, "Te 5p": 0.16}}, "ground_state": {"method": "r²SCAN+rVV10", "program": "our DFT code", "energy_above_hull_meV_per_atom": 98, "magnetic_order": "none"}, "notes_on_the_results": {"notes": ["Part of Ge 4p lies far down, among the s bands, which pull its lower mark down to −10.9 eV, and can pull its centre too, which comes out at −4.20 eV, so neither is given as a value.", "Part of Bi 6p lies far down, among the s bands, which pull its lower mark down to −9.3 eV, so that isn't given as a value.", "Within 1.5 eV of the Fermi level the density of states, per eV and atom and averaged over about 0.1 eV, is highest (0.67) at +0.70 eV. Unaveraged, it is under 0.002, as in a gap or a very light band, from about −0.79 to −0.49 eV."]}, "run_times": {"this_property": ["Our DFT code, r²SCAN+rVV10 single point with density of states (8 atoms, 200 k-points, 1,215-point k-mesh for the density of states): 25 s on 16 vCPUs (AMD EPYC)."]}}